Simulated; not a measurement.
{"formula": "Ti6PtZn", "space_group": "Pm-3", "property": "electric field gradients and quadrupole couplings", "method": {"name": "r²SCAN", "program": "dft", "known_error": "In our tests on 74 crystals, none a known magnet or with a U, 83 quadrupole couplings lay typically 10% from the measured ones, but small ones can be far off, and in four salts with nearly degenerate d orbitals Fe's Mössbauer splittings were mostly 1.6 to 3 times too large."}, "notes": ["The gradients are for atoms at rest. Vzz is the tensor's principal value of largest size. A coupling is the size of eQVzz/h, for the isotope's tabulated quadrupole moment Q (Stone, IAEA, INDC(NDS)-0833, 2021).", "Spin–orbit coupling is left out, which can move the gradients at and beside Pt. In our tests it moved some heavy elements' by next to nothing, and Bi's in Bi₂Se₃ by over half.", "The gradients are those of the magnetic state, whose order, uneven filling of the orbitals or slight distortion can give a site a gradient or an asymmetry that the structure's symmetry forbids. Where it makes a site's atoms differ, the largest is given. An NQR line leaves out the hyperfine field of that order, which would split it."], "caution": "The crystal's structure or ground state is in some doubt; see the notes after the results.", "structure": {"cell": {"a": 5.038}, "sites": [["Ti", "6f", 0.2507, 0, 0.5], ["Pt", "1a", 0, 0, 0], ["Zn", "1b", 0.5, 0.5, 0.5]], "relaxed_in": "r²SCAN", "starting_structure": "a calculated one from the Open Quantum Materials Database"}, "values": {"sites": {"Ti": {"Vzz_1e21_V_per_m2": 4.38, "asymmetry": 0.75, "Vzz_axis": "along ⟨100⟩ (towards a neighbouring Ti)", "isotope": "49Ti", "quadrupole_coupling_size_MHz": 26.1, "highest_NQR_line_MHz": 5.26}, "Pt": {"Vzz_1e21_V_per_m2": null}, "Zn": {"Vzz_1e21_V_per_m2": 0.0}}}, "ground_state": {"method": "r²SCAN", "program": "dft", "energy_above_hull_meV_per_atom": 14, "magnetic_order": "antiferromagnetic"}, "notes_on_the_results": {"notes": ["In 10²¹ V/m², Vzz comes out as +0.65 (asymmetry 0.00) at Pt. That isn't given as a value, since this run lacks the harder PAW data that we use for that element.", "The remaining notes are on the crystal's structure and ground state.", "DFT often gives a metal weak moments that the real one lacks, so this one's may not be real.", "In its magnetic order, a distortion strains the crystal by up to 0.2% and shifts atoms by up to 0.01 Å, which is averaged out in the structure that is given."]}, "run_times": {"this_property": ["r²SCAN single point with electric field gradients, 2 runs (16 atoms, spin-polarised): 29 s (7×7×7 k-mesh) and 50 s (9×9×9 k-mesh) on 16 vCPUs (AMD EPYC)."]}}